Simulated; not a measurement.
{"formula": "InAl2F9", "space_group": "P321", "property": "lattice thermal conductivity", "of": {"temperature_K": 300}, "method": {"name": "the phonons' Boltzmann equation with three-phonon, four-phonon and isotope scattering, and wave-like tunnelling between branches, on forces from r²SCAN", "program": "The DFT code, phono3py 4.13 and FourPhonon 1.3, with our own scripts for the force constants", "known_error": "In our test of r²SCAN near 300 K on 44 crystals that are bonded in three dimensions, it lay typically 13% above single crystals' measured values and 50% above polycrystals', and one in ten was off by a factor of 2."}, "notes": ["In and Al are ordered here on sites with like surroundings, over which a real sample may mix them at random. The conductivity is the ordered model's. Scattering by disorder is left out, so the disordered alloy's may be several times lower, above all where it mixes unlike masses.", "The conductivity is a mean over directions, for the perfect lattice as it is at 0 K, whether or not that survives to this temperature.", "The force constants were fitted to the forces in 118 randomly displaced supercells, with Born charges found by perturbation theory with r²SCAN.", "The strongest bonds set the cubic forces' share, which says little of a loosely held atom.", "The carriers' medians are weighted by the heat that each mode carries, and that of the free path needn't be the product of the other two. These medians follow whichever modes still carry the heat, so more scattering can raise them.", "Branches are counted from the lowest at each wavevector.", "The phonons' mesh has 847 wavevectors, and a listed mode's share of the heat is that of all its equivalent wavevectors together. The modes nearest Γ also stand for the longer waves that the mesh misses, so their shares, and those of the lowest frequencies, depend on the mesh.", "Tunnelling between branches is in the conductivity, and is left out of the shares of the heat and of the medians.", "An element's sites are numbered in the order in which the structure lists them.", "Wavevectors q are in the reciprocal axes of the conventional cell.", "The remaining notes are on the crystal's structure and ground state.", "The gap of a halide in r²SCAN is typically 25 to 35% too narrow, by our tests."], "structure": {"cell": {"a": 5, "c": 6.775}, "sites": [["In", "1a", 0, 0, 0], ["Al", "2d", "1/3", "2/3", 0.351], ["F", "3f", 0.5864, 0, 0.5], ["F", "6g", 0.0761, 0.352, 0.1933]], "relaxed_in": "r²SCAN", "starting_structure": "a calculated one, made by putting other elements into a structure from the Materials Project or the Crystallography Open Database and relaxing it with the learned potential PET-OMat"}, "values": {"conductivity_W_per_m_K": 3.9, "conductivity_by_axis_W_per_m_K": {"a": 3.3, "b": 3.3, "c": 5.1}, "isotopically_pure_conductivity_W_per_m_K": 3.9, "conductivity_in_100_nm_grains_W_per_m_K": 3.0, "conductivity_by_axis_within_one_100_nm_grain_W_per_m_K": {"a": 2.7, "b": 2.7, "c": 3.6}, "frequency_below_which_heat_is_carried_in_100_nm_grains_cm-1": {"50%": 82, "90%": 360}, "percent_of_heat_by_the_lowest_three_branches_in_100_nm_grains": 60, "lattice_thermal_diffusivity_mm2_per_s": 1.5, "isochoric_heat_capacity_MJ_per_m3_K": 2.64, "heat_carriers": {"median_free_path_nm": 14, "median_speed_km_per_s": 2.8, "median_lifetime_ps": 4.3, "percent_of_heat_capacity_that_carries_half_the_heat": 1.0}, "frequency_below_which_heat_is_carried_cm-1": {"50%": 63, "90%": 308}, "percent_of_heat_by_frequency_cm-1": {"0 to 50": 40, "50 to 100": 30, "100 to 150": 9, "150 to 200": 6, "200 to 250": 2, "250 to 300": 2, "300 to 350": 3, "350 to 400": 2, "400 to 450": 0, "over 450": 5}, "percent_of_heat_by_branch": {"1": 19, "2": 30, "3": 21, "4": 4, "5": 3, "6": 2, "7 to 36": 21}, "modes_that_carry_the_most_heat": [{"branch": 2, "at": "q = (1/11, 0, 0)", "equivalent_wavevectors": 6, "frequency_cm-1": 25, "speed_km_per_s": 4.2, "lifetime_ps": 33, "percent_of_heat": 6.1}, {"branch": 3, "at": "q = (1/11, 0, 0)", "equivalent_wavevectors": 6, "frequency_cm-1": 34, "speed_km_per_s": 5.5, "lifetime_ps": 16, "percent_of_heat": 5.1}, {"branch": 3, "at": "q = (0, 0, 1/7)", "equivalent_wavevectors": 2, "frequency_cm-1": 46, "speed_km_per_s": 6.3, "lifetime_ps": 29, "percent_of_heat": 4.5}, {"branch": 2, "at": "q = (0, 1/11, 1/7)", "equivalent_wavevectors": 6, "frequency_cm-1": 32, "speed_km_per_s": 4.3, "lifetime_ps": 25, "percent_of_heat": 4.3}, {"branch": 1, "at": "q = (1/11, 0, 0)", "equivalent_wavevectors": 6, "frequency_cm-1": 21, "speed_km_per_s": 3.9, "lifetime_ps": 26, "percent_of_heat": 4.0}, {"branch": 3, "at": "q = (1/11, 0, 1/7)", "equivalent_wavevectors": 6, "frequency_cm-1": 56, "speed_km_per_s": 5.4, "lifetime_ps": 10, "percent_of_heat": 2.7}, {"branch": 2, "at": "q = (0, 0, 1/7)", "equivalent_wavevectors": 2, "frequency_cm-1": 32, "speed_km_per_s": 4.6, "lifetime_ps": 28, "percent_of_heat": 2.4}, {"branch": 2, "at": "q = (1/11, 1/11, 1/7)", "equivalent_wavevectors": 12, "frequency_cm-1": 45, "speed_km_per_s": 3.8, "lifetime_ps": 9.7, "percent_of_heat": 2.1}], "heat_capacity_weighted_anharmonic_linewidth_percent_of_frequency": 2.5, "cubic_forces_at_classical_thermal_displacements_percent_of_harmonic": 17, "four_phonon_percent_of_heat_carrying_phonons_scattering": 10, "tunnelling_percent_of_conductivity": 12}, "ground_state": {"method": "r²SCAN", "program": "dft", "energy_above_hull_meV_per_atom": 28, "magnetic_order": "none"}, "notes_on_the_results": {"notes": ["The conductivity would be 10% higher without four-phonon scattering, and 2% lower in the relaxation-time approximation.", "Our own correction for the longest sound waves, which phono3py's mesh samples poorly, gives 12% of the conductivity.", "The grains' walls are taken to scatter every phonon. The conductivity in grains includes 0.48 W/(m K) of tunnelling, which was calculated again with the walls' scattering added to the modes' widths. The values by axis within one grain include tunnelling.", "Tunnelling isn't calculated again for the mean values without four-phonon scattering and with one isotope of each element, but is held at 0.48 W/(m K).", "By the fitted force constants, the lowest optical mode at Γ is 107 cm⁻¹, with 95% of its kinetic energy on F (91% on F2); and the lowest mode of the waves that double the cell, at A, is 47 cm⁻¹, with 80% of its kinetic energy on F (74% on F2) and 17% on In. A mode can be low because its atoms are heavy, so these shares needn't show which atom is held most loosely.", "A separate calculation of its harmonic spectrum, by frozen waves, found no imaginary mode at its own wavevectors."]}, "run_times": {"this_property": ["Drawing of randomly displaced supercells: 1 s on 4 vCPUs (AMD EPYC).", "r²SCAN single point, 104 runs: from 7 s (48 atoms, 6 k-points) to 63 s (60 atoms, 6 k-points) on 4 vCPUs, summing to 31 min.", "r²SCAN single point, 18 runs (60 atoms, 2×2×2 k-mesh): 5 to 13 s each on 16 vCPUs, summing to 2.5 min.", "r²SCAN DFPT permittivity and Born charges with their ground state (12 atoms, 100 k-points, further k-points of its own for the field's response): 17 s on 4 vCPUs (Intel Xeon Platinum 8488C).", "phono3py and FourPhonon, phonon Boltzmann transport with three-phonon scattering and randomly sampled four-phonon processes, after a fit of force constants to given forces (12 atoms, 847 three-phonon q-points): 4.2 min on 16 vCPUs (AMD EPYC).", "Together these used 3.9 vCPU-hours."]}}